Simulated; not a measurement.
{"formula": "Ag2GeTe3", "space_group": "Cmc2_1", "property": "lattice thermal conductivity", "of": {"temperature_K": 300}, "method": {"name": "the phonons' Boltzmann equation with three-phonon, four-phonon and isotope scattering, and wave-like tunnelling between branches, on forces from r²SCAN+rVV10", "program": "The DFT code, phono3py 4.13 and FourPhonon 1.3, with our own scripts for the force constants", "known_error": "In our test of r²SCAN near 300 K on 7 crystals with such strongly damped phonons, it was typically a factor of 1.4 from the measured value, and mostly too low."}, "notes": ["The crystal is taken as perfectly ordered, and any mixing of its elements on one kind of site, as in a solid solution, would usually lower the conductivity, and greatly if their masses differ widely.", "The conductivity is a mean over directions, for the perfect lattice as it is at 0 K, whether or not that survives to this temperature.", "The force constants were fitted to the forces in 118 randomly displaced supercells, with Born charges found by perturbation theory with r²SCAN.", "The strongest bonds set the cubic forces' share, which says little of a loosely held atom.", "The carriers' medians are weighted by the heat that each mode carries, and that of the free path needn't be the product of the other two. These medians follow whichever modes still carry the heat, so more scattering can raise them.", "Branches are counted from the lowest at each wavevector.", "The phonons' mesh has 810 wavevectors, and a listed mode's share of the heat is that of all its equivalent wavevectors together. The modes nearest Γ also stand for the longer waves that the mesh misses, so their shares, and those of the lowest frequencies, depend on the mesh. The four-phonon rates are sampled at random, so the lifetime and share of a mode that is scattered mostly that way can be far off.", "Tunnelling between branches is in the conductivity, and is left out of the shares of the heat and of the medians.", "An element's sites are numbered in the order in which the structure lists them.", "Wavevectors q are in the reciprocal axes of the conventional cell.", "The values leave out spin–orbit coupling.", "The remaining notes are on the crystal's structure and ground state.", "The ground state's two gaps alone don't show whether spin–orbit coupling has inverted the bands.", "r²SCAN+rVV10 puts Cu's and Ag's filled d levels too high, so such a compound's gap is typically 0.6 to 1.1 eV too narrow, and can close.", "With spin–orbit coupling a gap in r²SCAN+rVV10 is usually too narrow, unless the bands are inverted, so it needn't be nearer the real one than the gap without."], "caution": "Some of these results are doubtful; see the notes after them.", "structure": {"cell": {"a": 13.237, "b": 7.665, "c": 7.277}, "sites": [["Ag", "8b", 0.1619, 0.1603, 0], ["Ge", "4a", 0, 0.3379, 0.4751], ["Te", "4a", 0, 0.3388, 0.8473], ["Te", "8b", 0.1621, 0.1807, 0.3775]], "relaxed_in": "r²SCAN+rVV10", "starting_structure": "a calculated one from the Alexandria database"}, "values": {"conductivity_W_per_m_K": 0.5, "conductivity_by_axis_W_per_m_K": {"a": 0.52, "b": 0.48, "c": 0.51}, "isotopically_pure_conductivity_W_per_m_K": 0.51, "conductivity_in_100_nm_grains_W_per_m_K": 0.41, "conductivity_by_axis_within_one_100_nm_grain_W_per_m_K": {"a": 0.41, "b": 0.4, "c": 0.43}, "frequency_below_which_heat_is_carried_in_100_nm_grains_cm-1": {"50%": 30, "90%": 83}, "percent_of_heat_by_the_lowest_three_branches_in_100_nm_grains": 41, "lattice_thermal_diffusivity_mm2_per_s": 0.38, "isochoric_heat_capacity_MJ_per_m3_K": 1.31, "heat_carriers": {"median_free_path_nm": 10, "median_speed_km_per_s": 1.3, "median_lifetime_ps": 6.6, "percent_of_heat_capacity_that_carries_half_the_heat": 0.67}, "frequency_below_which_heat_is_carried_cm-1": {"50%": 22, "90%": 81}, "percent_of_heat_by_frequency_cm-1": {"0 to 10": 20, "10 to 20": 29, "20 to 30": 12, "30 to 40": 8, "40 to 50": 3, "50 to 60": 5, "60 to 70": 6, "70 to 80": 8, "80 to 90": 6, "over 90": 4}, "percent_of_heat_by_branch": {"1": 23, "2": 23, "3": 6, "4": 5, "5": 2, "6": 2, "7 to 36": 38}, "modes_that_carry_the_most_heat": [{"branch": 1, "at": "q = (1/5, 0, 0)", "equivalent_wavevectors": 2, "frequency_cm-1": 7, "speed_km_per_s": 1.4, "lifetime_ps": 150, "percent_of_heat": 3.9}, {"branch": 2, "at": "q = (0, 1/9, 1/9)", "equivalent_wavevectors": 4, "frequency_cm-1": 12, "speed_km_per_s": 1.6, "lifetime_ps": 63, "percent_of_heat": 3.6}, {"branch": 2, "at": "q = (1/5, 1/9, 1/9)", "equivalent_wavevectors": 8, "frequency_cm-1": 14, "speed_km_per_s": 1.5, "lifetime_ps": 33, "percent_of_heat": 2.9}, {"branch": 1, "at": "q = (1/5, 1/9, 0)", "equivalent_wavevectors": 4, "frequency_cm-1": 9, "speed_km_per_s": 1.3, "lifetime_ps": 69, "percent_of_heat": 2.5}, {"branch": 2, "at": "q = (0, 0, 1/9)", "equivalent_wavevectors": 2, "frequency_cm-1": 7, "speed_km_per_s": 1.2, "lifetime_ps": 120, "percent_of_heat": 2.3}, {"branch": 1, "at": "q = (0, 1/9, 0)", "equivalent_wavevectors": 2, "frequency_cm-1": 6, "speed_km_per_s": 1.3, "lifetime_ps": 110, "percent_of_heat": 2.2}, {"branch": 2, "at": "q = (1/5, 0, 0)", "equivalent_wavevectors": 2, "frequency_cm-1": 7, "speed_km_per_s": 1.4, "lifetime_ps": 77, "percent_of_heat": 2.0}, {"branch": 1, "at": "q = (1/5, 0, 1/9)", "equivalent_wavevectors": 4, "frequency_cm-1": 9, "speed_km_per_s": 1.3, "lifetime_ps": 53, "percent_of_heat": 2.0}], "heat_capacity_weighted_anharmonic_linewidth_percent_of_frequency": 7.2, "cubic_forces_at_classical_thermal_displacements_percent_of_harmonic": 25, "four_phonon_percent_of_heat_carrying_phonons_scattering": 30, "tunnelling_percent_of_conductivity": 21}, "ground_state": {"method": "r²SCAN+rVV10", "program": "dft", "energy_above_hull_meV_per_atom": 19, "magnetic_order": "none"}, "notes_on_the_results": {"notes": ["The conductivity would be 61% higher without four-phonon scattering, and unchanged in the relaxation-time approximation. The rise without four-phonon scattering is more than those collisions' share suggests, partly since it rests on modes with little other scattering, which are sampled coarsely.", "Our own correction for the longest sound waves, which phono3py's mesh samples poorly, gives 11% of the conductivity.", "The grains' walls are taken to scatter every phonon. The conductivity in grains includes 0.10 W/(m K) of tunnelling, which was calculated again with the walls' scattering added to the modes' widths. The values by axis within one grain include tunnelling.", "Tunnelling isn't calculated again for the mean values without four-phonon scattering and with one isotope of each element, but is held at 0.10 W/(m K).", "By the fitted force constants, the lowest optical mode at Γ is 19 cm⁻¹, moving the atoms mostly along a, with 49% of its kinetic energy on Ag and 46% on Te (28% on Te2 and 18% on Te1); and the lowest mode of the waves that double the cell, at q = (1/2, 1/2, 0), is 16 cm⁻¹, with 51% of its kinetic energy on Ag and 47% on Te (26% on Te2 and 21% on Te1). Under 40 cm⁻¹ the fit can be off by tens of cm⁻¹, and can hide a weak instability. A mode can be low because its atoms are heavy, so these shares needn't show which atom is held most loosely.", "At 300 K its phonons are strongly damped. Heat then also shifts their frequencies, which is left out, and can change the value by a third or more.", "A separate calculation of its harmonic spectrum, by frozen waves, found no imaginary mode at its own wavevectors.", "The remaining notes are on the crystal's structure and ground state.", "Another structure of this formula, one from our own calculations in space group Cc, lies 6 meV per atom below the crystal."]}, "run_times": {"this_property": ["Drawing of randomly displaced supercells: 1 s on 4 vCPUs (AMD EPYC).", "r²SCAN+rVV10 single point, 122 runs: from 14 s (36 atoms, 16 k-points) to 3.4 min (60 atoms, 16 k-points) on 16 vCPUs, summing to 2.3 h.", "r²SCAN DFPT permittivity and Born charges with their ground state (12 atoms, 5×5×5 k-mesh, 539-point k-mesh for the density and further k-points of its own for the field's response): 2.7 min on 16 vCPUs (Intel Xeon).", "phono3py and FourPhonon, phonon Boltzmann transport with three-phonon scattering and randomly sampled four-phonon processes, after a fit of force constants to given forces (12 atoms, 810 three-phonon q-points): 3.6 min on 16 vCPUs (Intel Xeon).", "Together these used 39 vCPU-hours."]}}